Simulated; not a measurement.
{"material": "amorphous SiO₂/largely crystalline HfO₂ with an oxide layer of 50% Sm and 50% Te", "family": "dipole layers between amorphous silica and largely crystalline hafnia", "design": {"dopant": "Sm", "codopant": "Te", "share": 50}, "added_cations_1e14_per_cm2": {"Sm": 3.63, "Te": 3.63}, "method": "Learned potentials made this structure. NEP89 quenched the two films, and PET-MAD relaxed them, and then, with every mass set to 25 u, melted the middle of the stack at 5000 K, held it at 3200 K for 4.5 ps, cooled it to 1400 K in 9 ps and then to 100 K, and relaxed it. r²SCAN in our DFT code at 500 eV (PAW, Γ point, dipole correction) then relaxed it for up to 12 steps, towards 0.12 eV/Å. Atoms tagged 0 stayed where the potentials put them, and those tagged 2 moved as one body. The undoped stacks' and crystalline oxides' values were calculated beforehand in our DFT code, with the same PAW files. A threshold shift is the vacuum step of a blank, which is the same stack with a layer of HfO₂, less this stack's. The learned potential is poor for open 4f shells, so it melted Y in place of Sm, and only the DFT relaxation tells the two apart. There Sm is trivalent, with its 4f electrons held in the core, so their levels are left out of the gap.", "check_against_measurements": "This method missed its check: for six elements, differences between mean shifts were 0.32 V off, where 0.25 was allowed and predicting no change gives 0.44. That supports a large change's direction, and not its size. The other quantities are unchecked. No measured shift was compared for Sm. No measured shift was compared for Te.", "limits": "There is no silicon channel, gate metal or fixed charge, and the layer was put at the interface by hand. The potentials have no explicit long-range electrostatics. PET-MAD's energies favour large dipoles more than r²SCAN's do, so it probably exaggerates differences between layers. The slab's free faces can set its gap. The melt's height is fixed by an assumed volume for each oxide, which the added thickness mostly repeats.", "note": "This is one small glass. Its step scatters from glass to glass by 0.6 to 1.2 V, depending on the layer, so only the mean of many is a prediction. A state's shares are as our DFT code divides it among the atoms, and another division would give other shares.", "caution": "Some of these results are doubtful; see the notes after them.", "zero_of_the_shifts": "The blank only adds HfO₂ to HfO₂, which should shift nothing, yet its vacuum step lies 0.26 ± 0.05 V from that of the stack with no layer, for an unknown cause. So the zero of these shifts is unsure by about that much, and those from the blank were mostly more negative than the measured ones.", "threshold_shift_of_all_cells_V": {"mean": -0.492, "standard_error": 0.078, "cells": 128, "mean_from_the_stack_with_no_layer": -0.228}, "r2SCAN": {"vacuum_step_hafnia_less_silica_eV": -0.223, "slab_gap_eV": 3.253, "highest_filled_state_shares": {"Si": 0.0, "O": 0.92, "Hf": 0.04, "Te": 0.01, "Sm": 0.02}, "lowest_empty_state_shares": {"Si": 0.03, "O": 0.48, "Hf": 0.0, "Te": 0.49, "Sm": 0.01}, "threshold_shift_V": -1.018, "largest_force_left_eV_per_angstrom": 0.225, "dopants": {"Sm": {"effective_coordination_number": 4.95, "oxygen_bond_angstrom": 2.299, "share_of_its_oxygens_on_Si": 0.4, "share_of_its_oxygens_on_Hf": 0.5}, "Te": {"effective_coordination_number": 3.02, "oxygen_bond_angstrom": 1.917, "share_of_its_oxygens_on_Si": 0.57, "share_of_its_oxygens_on_Hf": 0.14}}, "Si_O_Si_bridges": 38, "oxygens_on_one_Si": 20, "O_O_bonds": 0}, "structure_from_the_learned_potentials": {"cell_angstrom": [10.5, 10.5, 30.0], "elements": "Si Si O O O O Si Si O Si Si Si O O Si O O O O O Si Si Si O Si Si O O Si Si O Si O O O O O Si Si O O O O O O O O O O O Si O Si O O O Si O O O Si O O O O O O O O Si Si O O O O O Hf Hf Hf O O O Hf O O O O O Hf O Hf O Hf O O O O Hf O O Hf O Hf Hf Hf O O Hf Hf O Hf O O O O O Hf O O O O O Hf Hf Hf O Hf O Hf O O O O O O Hf O O O O O Hf O Hf Te O Sm Sm O O Te O O O O Sm Te O O Sm O O Te O O O", "tags": "1110111010001000001010101001111100010000111001100100101001011110011001011121111112121222212121211222122211121122221211122121211222111122222211211111111111111111111111", "positions_angstrom": [[3.372, 1.282, 17.023], [8.152, 1.025, 9.373], [2.107, 5.809, 9.847], [2.651, 1.291, 7.41], [0.536, 7.81, 18.756], [6.33, 8.949, 16.654], [4.035, 8.062, 12.575], [8.625, 1.405, 6.3], [7.45, 9.457, 13.101], [2.862, 2.906, 7.34], [1.826, 6.92, 8.693], [10.411, 3.842, 6.251], [6.947, 2.877, 16.945], [6.499, 3.457, 7.574], [7.624, 4.631, 7.618], [4.256, 3.054, 6.419], [7.015, 5.874, 6.794], [8.949, 10.359, 5.878], [3.905, 8.675, 14.054], [7.37, 8.236, 5.752], [9.77, 7.945, 17.653], [3.783, 0.12, 7.447], [2.494, 4.23, 10.077], [3.461, 9.398, 6.416], [7.235, 8.013, 12.118], [7.291, 8.768, 8.958], [8.755, 1.414, 7.944], [9.1, 3.973, 11.293], [0.124, 3.525, 11.546], [7.707, 3.904, 10.447], [9.991, 7.163, 16.293], [5.492, 3.702, 17.141], [2.096, 7.242, 5.547], [6.136, 8.044, 8.068], [7.091, 1.838, 5.814], [5.848, 4.187, 18.727], [9.135, 4.276, 7.163], [0.604, 6.722, 6.034], [6.324, 7.329, 6.605], [3.176, 3.6, 8.799], [1.629, 0.219, 10.479], [8.65, 7.468, 18.761], [7.492, 2.343, 10.045], [7.843, 4.937, 9.182], [9.776, 2.42, 5.669], [7.504, 8.193, 10.484], [1.646, 8.331, 9.491], [1.421, 3.504, 6.834], [3.222, 7.095, 7.87], [8.203, 6.926, 12.77], [3.409, 7.758, 6.392], [8.639, 8.682, 7.999], [7.969, 2.582, 15.643], [4.869, 7.239, 5.883], [3.422, 8.993, 11.366], [10.0, 7.893, 5.769], [8.78, 8.806, 6.351], [0.257, 1.979, 12.041], [7.026, 10.352, 9.206], [6.429, 4.373, 11.33], [0.222, 0.52, 11.23], [8.059, 3.937, 14.774], [1.032, 3.547, 10.21], [5.224, 0.85, 7.223], [3.758, 9.966, 8.908], [3.48, 4.03, 11.327], [5.596, 7.774, 12.197], [0.204, 5.249, 5.414], [0.657, 6.54, 7.652], [2.655, 9.518, 10.046], [5.748, 2.313, 6.702], [9.449, 0.578, 10.234], [4.365, 2.57, 17.126], [6.107, 2.569, 20.888], [7.83, 2.499, 24.581], [8.754, 1.077, 18.657], [9.923, 4.28, 20.47], [4.606, 4.256, 20.47], [7.328, 5.94, 19.256], [3.366, 0.669, 18.6], [2.234, 6.33, 17.03], [2.58, 6.003, 24.574], [9.907, 7.739, 20.551], [10.272, 2.502, 24.524], [3.594, 6.023, 20.601], [7.832, 5.997, 24.576], [2.573, 9.502, 24.578], [10.226, 7.754, 22.567], [8.976, 7.751, 24.153], [8.776, 6.032, 20.772], [6.39, 9.498, 23.053], [0.842, 2.538, 20.895], [8.977, 0.748, 24.156], [0.863, 9.427, 20.868], [7.503, 4.245, 22.764], [1.834, 1.891, 17.037], [0.727, 4.245, 18.93], [3.724, 0.75, 24.154], [4.976, 0.749, 22.569], [7.505, 0.746, 22.768], [10.415, 0.627, 17.039], [4.976, 7.748, 22.567], [3.724, 7.752, 24.151], [3.726, 4.251, 24.155], [2.057, 9.508, 19.145], [6.095, 0.891, 18.914], [5.183, 4.88, 16.134], [1.14, 6.004, 23.048], [4.782, 0.749, 20.427], [6.115, 5.799, 20.898], [6.39, 5.998, 23.052], [7.504, 7.75, 22.766], [4.976, 4.249, 22.57], [10.227, 0.75, 22.568], [6.046, 9.516, 20.882], [10.273, 6.003, 24.521], [4.627, 7.836, 20.456], [6.395, 7.045, 14.777], [3.153, 7.84, 18.962], [2.254, 7.754, 22.759], [2.255, 0.753, 22.762], [3.536, 9.638, 20.612], [6.389, 2.496, 23.054], [7.414, 2.486, 19.234], [1.137, 9.503, 23.048], [8.825, 9.496, 20.478], [1.99, 2.633, 19.18], [10.268, 9.503, 24.523], [1.141, 2.502, 23.05], [2.579, 2.502, 24.579], [0.744, 0.775, 19.008], [0.838, 6.077, 20.824], [8.795, 2.478, 20.774], [10.352, 9.914, 12.362], [5.015, 9.498, 24.521], [8.977, 4.247, 24.151], [5.021, 2.498, 24.527], [5.022, 6.002, 24.527], [7.825, 9.499, 24.586], [2.255, 4.252, 22.764], [5.988, 7.577, 19.007], [2.132, 5.97, 18.973], [10.227, 4.248, 22.565], [9.856, 0.738, 20.485], [8.931, 0.275, 13.599], [0.801, 4.656, 12.555], [5.62, 10.021, 14.927], [8.381, 6.11, 14.861], [9.932, 10.174, 15.035], [7.338, 1.181, 14.934], [5.006, 3.901, 12.569], [3.037, 6.684, 12.538], [5.147, 2.124, 12.725], [3.54, 2.435, 20.564], [9.425, 2.143, 16.192], [1.778, 7.866, 15.768], [1.102, 6.579, 12.294], [0.661, 6.954, 14.019], [7.271, 6.163, 17.085], [7.267, 9.528, 18.736], [3.22, 4.26, 18.894], [3.923, 0.312, 15.908], [5.64, 6.972, 16.497], [9.279, 9.469, 17.487], [8.448, 4.254, 18.99], [1.448, 9.607, 17.074]]}, "structure_after_r2SCAN": {"cell_angstrom": [10.5, 10.5, 30.0], "elements": "Si Si O O O O Si Si O Si Si Si O O Si O O O O O Si Si Si O Si Si O O Si Si O Si O O O O O Si Si O O O O O O O O O O O Si O Si O O O Si O O O Si O O O O O O O O Si Si O O O O O Hf Hf Hf O O O Hf O O O O O Hf O Hf O Hf O O O O Hf O O Hf O Hf Hf Hf O O Hf Hf O Hf O O O O O Hf O O O O O Hf Hf Hf O Hf O Hf O O O O O O Hf O O O O O Hf O Hf Te O Sm Sm O O Te O O O O Sm Te O O Sm O O Te O O O", "tags": "1110111010001000001010101001111100010000111001100100101001011110011001011121111112121222212121211222122211121122221211122121211222111122222211211111111111111111111111", "positions_angstrom": [[2.44, 1.314, 16.716], [8.123, 1.046, 9.364], [2.124, 5.814, 9.834], [2.651, 1.291, 7.41], [-0.315, 7.922, 18.46], [5.53, 8.985, 16.128], [3.89, 8.0, 12.41], [8.625, 1.405, 6.3], [7.254, 9.399, 12.873], [2.862, 2.906, 7.34], [1.826, 6.92, 8.693], [10.411, 3.842, 6.251], [6.112, 2.874, 16.526], [6.499, 3.457, 7.574], [7.624, 4.631, 7.618], [4.256, 3.054, 6.419], [7.015, 5.874, 6.794], [8.949, 10.359, 5.878], [3.676, 8.716, 13.83], [7.37, 8.236, 5.752], [8.973, 8.055, 17.302], [3.783, 0.12, 7.447], [2.522, 4.231, 10.107], [3.461, 9.398, 6.416], [7.048, 7.962, 11.991], [7.291, 8.768, 8.958], [8.755, 1.414, 7.944], [9.057, 3.947, 11.276], [0.097, 3.55, 11.544], [7.648, 3.897, 10.455], [9.23, 7.236, 15.985], [4.636, 3.7, 16.708], [2.096, 7.242, 5.547], [6.136, 8.044, 8.068], [7.091, 1.838, 5.814], [4.941, 4.171, 18.303], [9.135, 4.276, 7.163], [0.604, 6.722, 6.034], [6.324, 7.329, 6.605], [3.176, 3.6, 8.799], [1.544, 0.241, 10.445], [7.811, 7.55, 18.38], [7.426, 2.348, 10.002], [7.843, 4.937, 9.182], [9.776, 2.42, 5.669], [7.498, 8.131, 10.417], [1.572, 8.367, 9.39], [1.421, 3.504, 6.834], [3.222, 7.095, 7.87], [7.94, 6.826, 12.649], [3.409, 7.758, 6.392], [8.639, 8.682, 7.999], [7.217, 2.584, 15.295], [4.869, 7.239, 5.883], [3.27, 8.997, 11.284], [10.0, 7.893, 5.769], [8.78, 8.806, 6.351], [0.23, 2.01, 12.05], [7.026, 10.352, 9.206], [6.346, 4.246, 11.353], [0.162, 0.561, 11.244], [7.081, 3.813, 14.25], [1.033, 3.581, 10.225], [5.224, 0.85, 7.223], [3.758, 9.966, 8.908], [3.493, 4.003, 11.354], [5.414, 7.755, 11.911], [0.204, 5.249, 5.414], [0.657, 6.54, 7.652], [2.561, 9.551, 9.972], [5.748, 2.313, 6.702], [9.412, 0.637, 10.225], [3.568, 2.49, 16.553], [5.18, 2.687, 20.538], [6.874, 2.614, 24.24], [7.891, 1.214, 18.275], [9.002, 4.409, 20.132], [3.708, 4.348, 20.107], [6.431, 6.061, 18.889], [2.481, 0.825, 18.317], [1.462, 6.413, 16.739], [1.624, 6.119, 24.234], [8.988, 7.839, 20.211], [9.315, 2.617, 24.183], [2.681, 6.135, 20.212], [6.876, 6.113, 24.236], [1.617, 9.618, 24.238], [9.269, 7.87, 22.227], [8.02, 7.866, 23.813], [7.831, 6.156, 20.427], [5.433, 9.614, 22.713], [-0.104, 2.682, 20.572], [8.021, 0.863, 23.815], [-0.078, 9.538, 20.567], [6.546, 4.361, 22.424], [0.959, 2.021, 16.737], [-0.162, 4.377, 18.611], [2.767, 0.865, 23.813], [4.019, 0.864, 22.229], [6.549, 0.862, 22.427], [9.548, 0.796, 16.781], [4.02, 7.863, 22.226], [2.767, 7.867, 23.81], [2.77, 4.366, 23.815], [1.146, 9.637, 18.912], [5.184, 1.027, 18.555], [4.359, 4.877, 15.699], [0.184, 6.119, 22.707], [3.884, 0.867, 20.097], [5.185, 5.893, 20.514], [5.434, 6.113, 22.712], [6.548, 7.865, 22.425], [4.019, 4.364, 22.23], [9.271, 0.865, 22.228], [5.123, 9.624, 20.518], [9.316, 6.118, 24.18], [3.733, 7.945, 20.088], [5.783, 6.854, 14.328], [2.288, 8.014, 18.587], [1.297, 7.869, 22.419], [1.299, 0.868, 22.422], [2.629, 9.758, 20.327], [5.433, 2.611, 22.713], [6.512, 2.6, 18.884], [0.181, 9.619, 22.708], [7.918, 9.609, 20.118], [1.088, 2.748, 18.894], [9.312, 9.619, 24.183], [0.184, 2.617, 22.71], [1.622, 2.618, 24.239], [-0.131, 0.917, 18.751], [-0.103, 6.187, 20.499], [7.853, 2.586, 20.432], [10.179, 9.976, 12.346], [4.058, 9.614, 24.181], [8.021, 4.362, 23.811], [4.064, 2.614, 24.187], [4.066, 6.118, 24.186], [6.869, 9.614, 24.246], [1.298, 4.367, 22.424], [5.077, 7.667, 18.611], [1.252, 6.062, 18.63], [9.27, 4.363, 22.225], [8.927, 0.862, 20.167], [8.538, 0.316, 13.314], [0.711, 4.709, 12.557], [4.81, 10.513, 14.613], [7.816, 5.986, 14.698], [9.444, 10.378, 14.838], [6.878, 1.092, 14.66], [4.977, 3.934, 12.726], [2.904, 6.649, 12.412], [4.831, 2.15, 13.003], [2.614, 2.546, 20.272], [8.696, 2.436, 15.907], [1.502, 8.221, 15.642], [0.97, 6.612, 12.216], [0.554, 7.151, 13.875], [6.41, 6.227, 16.748], [6.39, 9.618, 18.333], [2.348, 4.32, 18.524], [2.847, 0.156, 15.68], [4.9, 7.058, 15.942], [8.458, 9.572, 17.133], [7.543, 4.366, 18.637], [0.587, 9.795, 16.903]]}, "notes_on_the_results": {"known_limit": "Where our DFT code holds a lanthanide's 4f shell in the core, it uses pslibrary's PAW files with an added f projector. That projector was set by agreement with VASP, so a repeat in VASP isn't wholly independent. "}, "run_times": ["melt and quench of 2 cells with the learned potential PET-MAD, 64 runs (166 atoms): 2,149 to 7,914 s each on 4 vCPUs (AMD EPYC, Intel Xeon).", "r²SCAN relaxation in our DFT code, 128 runs (166 atoms): 129 to 959 s each on 16 vCPUs (AMD EPYC, Intel Xeon).", "HSE06 single point in our DFT code, 4 runs (166 atoms): 522 to 1,186 s each on 16 vCPUs (AMD EPYC, Intel Xeon)."]}